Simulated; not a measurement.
{"formula": "Ni2Pd", "space_group": "Fd-3m", "property": "relaxed structure and formation energy", "method": {"name": "r²SCAN", "program": "dft", "known_error": "On magnetic metals in our tests, it missed measured formation enthalpies by 0.08 eV per atom and volumes by 2% on average. Its competing phases and elements may have used any of our builds. Put on one zero, their energies agreed within 0.13 meV per atom in nine of ten, but about one magnetic run in fifty ended in another state."}, "notes": ["A learned potential took the relaxation's first steps, and DFT finished it. No distortion of lower symmetry was looked for, except any that an order of spins or orbitals brings, so the crystal may be unstable against one.", "The hull is built from a list of measured and predicted phases of these elements, in the same method. Most of those were relaxed by a learned potential and then loosely by DFT, which in a few left the potential's cell as it was.", "In our tests the cohesive energies of 22 transition metals missed by 0.4 eV per atom on average, and a compound carries its elements' errors in proportion.", "The states at the Fermi level are averaged over about 0.1 eV.", "The formation energy is relative to ferromagnetic fcc Ni and fcc Pd (ferromagnetic in r²SCAN, unlike the real metal; the moments lower that metal by about 10 meV per Pd atom).", "r²SCAN can give a metal moments that are too large, or that the real one lacks, and can choose the wrong order."], "values": {"formation_energy_eV_per_atom": 0.071, "energy_above_hull_meV_per_atom": 81, "cohesive_energy_eV_per_atom": 4.4, "band_gap_eV": 0.0, "states_at_fermi_level_per_eV_per_atom": 1.39, "unenhanced_sommerfeld_coefficient_mJ_per_K2_per_mol_of_atoms": 3.27, "density_g_per_cm3": 10.23, "volume_Å3_per_atom": 12.11, "magnetic_order": "ferromagnetic", "kind_of_order_is_decided_in_this_method": true, "net_moment_μB_per_formula_unit": 1.59, "dimensions_of_bonding": 3, "is_polar": false, "nearest_neighbours_Å": {"Ni–Ni": 2.34, "Ni–Pd": 2.75}, "neighbours": {"Ni": "6 Ni at 2.34 Å and 6 Pd at 2.75 Å [icosahedron]", "Pd": "12 Ni at 2.75 Å and 4 Pd at 2.87 Å"}, "lowest_mixture_of_other_formulas": [{"formula": "Ni", "share_of_atoms": 0.556}, {"formula": "NiPd3", "space_group": "P4/mmm", "share_of_atoms": 0.444, "formation_energy_eV_per_atom": -0.023, "structure_is_by_analogy": true}], "energy_above_that_mixture_meV_per_atom": 81}, "structure": {"origin_choice": 2, "cell": {"a": 6.624}, "sites": [["Ni", "16c", 0, 0, 0], ["Pd", "8b", 0.375, 0.375, 0.375]], "relaxed_in": "r²SCAN", "before_relaxation": {"source": "a calculated one from the Alexandria database", "space_group": "Fd-3m", "origin_choice": 2, "cell": {"a": 6.697}, "sites": [["Ni", "16c", 0, 0, 0], ["Pd", "8b", 0.375, 0.375, 0.375]]}}, "notes_on_the_results": {"notes": ["Another structure of this formula, one from Alexandria in space group I4/mmm, lies 34 meV per atom below the crystal. That structure has a formation energy of 0.036 eV per atom and 12.1 Å³ per atom, and is listed with 3 atoms in its primitive cell. On its own mesh of k-points, that structure's gap is zero in r²SCAN."]}, "run_times": {"relaxation_and_ground_state": ["The learned potential PET-OMat, first guess at the structure, which DFT may not use (6 atoms): 8 s on 4 vCPUs (AMD EPYC).", "r²SCAN single point, 7 runs: from 6 s (6 atoms, 5×5×5 k-mesh, spin-polarised) to 43 s (12 atoms, 432 k-points, spin-polarised, light settings) on 4 vCPUs (AMD EPYC), summing to 1.7 min.", "r²SCAN single point, 3 runs (12 atoms, spin-polarised): from 20 s (784 k-points) to 36 s (864 k-points) on 16 vCPUs (AMD EPYC), summing to 79 s.", "r²SCAN relaxation (6 atoms, 8×8×8 k-mesh, spin-polarised, 5 steps): 15 s on 4 vCPUs (AMD EPYC).", "r²SCAN relaxation, 2 runs (12 atoms, 256 k-points, spin-polarised): 18 s (5 steps) and 29 s (6 steps) on 16 vCPUs (AMD EPYC).", "r²SCAN single point, 2 runs (spin-polarised, light settings): 2.0 min (6 atoms, 9×9×9 k-mesh) and 2.8 min (12 atoms, 432 k-points) on 4 vCPUs (AMD EPYC).", "r²SCAN single point with band energies (6 atoms, 12×12×12 k-mesh, bands at 108 k-points, spin-polarised): 21 s on 4 vCPUs (AMD EPYC).", "Together these used 62 vCPU-minutes."]}}